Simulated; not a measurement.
{"formula": "Cs2KMgF6", "space_group": "Fm-3m", "property": "orbital make-up of the electronic states", "method": {"name": "r²SCAN, with Löwdin's projections of the states", "program": "our DFT code", "known_error": "In our tests on 61 crystals, our DFT code and VASP agreed within 0.05 eV on a centre and 1 point on a share nine times in ten, but another choice of orbitals often changes a share by 10 to 60% of itself, and typically moves a centre by 0.1 eV, or by 0.3 for an early metal's d and 0.7 for a metal's p."}, "notes": ["Our DFT code projects the states on free atoms' orbitals, made orthogonal by Löwdin's method, and our own script averages over energy, so counts and shares are approximate.", "A shell's centre is the mean energy of the middle 80% of its filled states, over all its element's atoms, and its marks are the means around their 10% and 90% points. Its count includes its share of the bonds, so a formally empty shell has one too.", "What a shell has below the lowest energy that is counted, as in the 2s bands of N, O and F, is left out, so its count can be short.", "Energies are from the valence-band top, and states are counted down to −12 eV, or −17 for Cs 5p and K 3p. A shell may have gaps between its marks, so its centre is a mean and needn't be a level. Weight in a distant band can pull a mark far out, and the centre too.", "The shares of the highest filled and the lowest empty state are means over any states that are degenerate with them. Those within 0.3 eV can differ, since a flatter band nearby can outweigh that state.", "The rest of the states lies in shells that aren't named, such as most elements' outer s, or in no orbital, as between the atoms. Most metals' empty p shells aren't projected on, so their neighbours' counts and shares take in part of that weight.", "The empty d shell of Cs isn't projected on, so the other atoms' shares take in part of that weight.", "These states are calculated without spin–orbit coupling, which would split Cs 5p.", "The remaining notes are on the crystal's structure and ground state.", "By the formula's charges, its anions' p bands have holes, which r²SCAN tends to spread too far. A real crystal would probably trap those, on single anions or between two, and so have a wider gap.", "r²SCAN can choose the wrong magnetic order, or give one to a crystal that really has none."], "caution": "The crystal's structure or ground state is in some doubt; see the notes after the results.", "structure": {"cell": {"a": 9.078}, "sites": [["Cs", "8c", 0.25, 0.25, 0.25], ["K", "4a", 0, 0, 0], ["Mg", "4b", 0.5, 0.5, 0.5], ["F", "24e", 0.2825, 0, 0]], "relaxed_in": "r²SCAN", "starting_structure": "a calculated one from the Alexandria database"}, "values": {"filled_shells": {"Cs 5p": {"electrons_per_atom": 5.9, "centre_eV": -4.51, "lower_mark_eV": -4.7, "upper_mark_eV": -3.7}, "K 3p": {"electrons_per_atom": 6.0, "centre_eV": -9.28, "lower_mark_eV": -9.3, "upper_mark_eV": -9.3}, "F 2p": {"electrons_per_atom": 5.9, "centre_eV": -0.9, "lower_mark_eV": -1.9, "upper_mark_eV": -0.2}}, "shares_within_0.3_eV_of_the_valence_band_top_percent": {"F 2p": 97, "the rest": 3}, "shares_within_0.3_eV_of_the_conduction_band_bottom_percent": {"F 2p": 99, "the rest": 1}, "shares_of_the_highest_filled_state_percent": {"F 2p": 99, "the rest": 1}, "shares_of_the_lowest_empty_state_percent": {"F 2p": 98, "the rest": 2}}, "ground_state": {"method": "r²SCAN", "program": "our DFT code", "energy_above_hull_meV_per_atom": 50, "magnetic_order": "antiferromagnetic", "kind_of_order_is_decided_in_this_method": false}, "notes_on_the_results": {"notes": ["The remaining notes are on the crystal's structure and ground state.", "The magnetic order is undecided, since the lowest states are too close to rank with confidence."]}, "run_times": {"this_property": ["Our DFT code, r²SCAN single point with density of states (20 atoms, 7×7×7 k-mesh, 10×10×10 k-mesh for the density of states, spin-polarised): 84 s on 16 vCPUs (Intel Xeon)."]}}